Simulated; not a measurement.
{"formula": "Ti2CO", "space_group": "I4_1/amd", "property": "electric field gradients and quadrupole couplings", "method": {"name": "r²SCAN", "program": "dft", "known_error": "In our tests on 74 crystals, 83 quadrupole couplings of various elements lay typically 10% from the measured ones, and within 25% four times in five, though small ones can be far off."}, "notes": ["The gradients are for atoms at rest. Vzz is the tensor's principal value of largest size. A coupling is the size of eQVzz/h, for the isotope's tabulated quadrupole moment Q (Stone, IAEA, INDC(NDS)-0833, 2021)."], "caution": "Some of these results are doubtful; see the notes after them.", "values": {"sites": {"Ti": {"Vzz_1e21_V_per_m2": -7.6, "asymmetry": 0.84, "Vzz_axis": "at right angles to c (towards a neighbouring C)", "isotope": "49Ti", "quadrupole_coupling_size_MHz": 45.4, "highest_NQR_line_MHz": 9.0}, "C": {"Vzz_1e21_V_per_m2": -0.93, "asymmetry": 0.0}, "O": {"Vzz_1e21_V_per_m2": 0.49, "asymmetry": 0.0, "isotope": "17O", "quadrupole_coupling_size_MHz": 0.301, "highest_NQR_line_MHz": 0.09}}}, "structure": {"origin_choice": 2, "cell": {"a": 4.274, "c": 8.729}, "sites": [["Ti", "8e", 0, 0.25, 0.1105], ["C", "4a", 0, 0.75, 0.125], ["O", "4b", 0, 0.25, 0.375]], "relaxed_in": "r²SCAN", "starting_structure": "a calculated one from the Alexandria database"}, "ground_state": {"method": "r²SCAN", "program": "dft", "energy_above_hull_meV_per_atom": 25, "magnetic_order": "none"}, "notes_on_the_results": {"notes": ["At C and O, a coarser mesh of k-points may change the gradient by up to a quarter, or by 0.04 × 10²¹ V/m² where it is small.", "Where the asymmetry is near 1, Vzz's sign and axis say little.", "The remaining notes are on the crystal's structure and ground state.", "The crystal lies 25 meV per atom above another structure of this formula, one from our own calculations in space group R-3m."]}, "run_times": {"this_property": ["r²SCAN single point with electric field gradients (8 atoms, 5,488 k-points): 8 s on 16 vCPUs (AMD EPYC).", "r²SCAN single point with electric field gradients (8 atoms, 2,304 k-points): 14 s on 4 vCPUs (AMD EPYC).", "Together these used 3.1 vCPU-minutes."]}}